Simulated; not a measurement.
{"formula": "KI", "space_group": "Fm-3m", "property": "quasiparticle band gap", "method": {"name": "G₀W₀ from r²SCAN, without phonons or spin–orbit coupling, but for the values that name the coupling", "program": "dft", "known_error": "In our tests on 16 semiconductors with heavy atoms, none an oxide, G₀W₀ from r²SCAN missed the measured band gap by 0.2 eV on average without spin–orbit coupling, and by 0.13 with it."}, "notes": ["For the gap with spin–orbit coupling, each band edge is moved as the coupling moves it in r²SCAN.", "Excitons absorb light below this gap: in our calculations on halides by 0.1 eV in a network with a narrow gap, as in PbI₂, and by 0.5 to 2.3 eV where the gap is wide or the complexes are separate, as in NaCl, LiF and Cs₂TiBr₆.", "The DFT code gives the quasiparticle levels, and our own scripts extrapolate them in plane waves and k-points and interpolate them onto a denser mesh of k-points."], "caution": "The crystal's structure or ground state is in some doubt; see the notes after the results.", "structure": {"cell": {"a": 7.005}, "sites": [["K", "4a", 0, 0, 0], ["I", "4b", 0.5, 0.5, 0.5]], "relaxed_in": "r²SCAN+rVV10", "starting_structure": "a measured one from the Crystallography Open Database"}, "values": {"band_gap_eV": 6.57, "gap_type": "direct", "valence_top_at": "Γ", "conduction_bottom_at": "Γ", "least_direct_gap_eV": 6.57, "numerical_error_eV": 0.05, "quasiparticle_weight_at_valence_top": 0.82, "quasiparticle_weight_at_conduction_bottom": 0.86, "gap_between_the_same_states_in_r²SCAN_eV": 4.68, "gap_between_the_same_states_with_bare_exchange_eV": 10.8, "band_gap_with_spin_orbit_eV": 6.26, "least_direct_gap_with_spin_orbit_eV": 6.26}, "measured": ["The measured band gap is 6.2 eV, at 10 K, by optical absorption, taken here to be of the form with space group Fm-3m (quoted by Bhandari, Optics, 2020).", "A measured gap includes the effects of vibrations and of spin–orbit coupling, which usually narrow it, and an optical one is lower again by the exciton's binding. Where the gap is indirect, a value that isn't said to be direct or indirect may be the lowest direct gap.", "Measured: band gap 6.3 eV (direct).", "Measured: band gap 6.0 eV (rocksalt).", "Measured: band gap 6.3 eV.", "Measured: band gap 6.07 eV (NaCl structure)."], "ground_state": {"method": "r²SCAN+rVV10", "program": "dft", "energy_above_hull_meV_per_atom": 0, "band_gap_eV": 4.58, "band_gap_with_spin_orbit_eV": 4.26, "magnetic_order": "none"}, "notes_on_the_results": {"notes": ["G₀W₀ starts from r²SCAN without rVV10, whose gap on this structure is 4.68 eV.", "On 64 k-points, with the screening and the empty bands cut off at 100 eV, G₀W₀'s gap is an unconverged 6.44 eV. Extrapolating the mesh, from 27 and 64 points, changes that by 0.00 eV. Extrapolating the basis, by runs with harder PAW files and cutoffs of up to 400 eV on a coarser mesh, and by a remainder that is fitted to higher cutoffs in small cells, changes it by +0.13 eV. The numerical error is about ±0.05 eV, mostly from the basis.", "The remaining notes are on the crystal's structure and ground state.", "Only estimates put some other structures of this formula higher, so one may still be lower. They rest partly on a stored DFT result in the DFT code's r²SCAN, shifted by a fit to the scale of the DFT code's r²SCAN+rVV10, and partly on structures that a learned potential relaxed, and DFT didn't."]}, "run_times": {"this_property": ["G₀W₀@r²SCAN quasiparticle energies with their ground state, 6 runs (2 atoms): from 5 s (2×2×2 k-mesh, 208 bands, 100 eV screening cutoff) to 26 s (2×2×2 k-mesh, 1,574 bands, 400 eV screening cutoff) on 4 vCPUs (AMD EPYC), summing to 64 s.", "r²SCAN+rVV10 single point with band energies (2 atoms, 5×5×5 k-mesh, bands at 7 k-points): 5 s on 4 vCPUs (AMD EPYC).", "r²SCAN single point, 2 runs (2 atoms): 3 s (5×5×5 k-mesh) and 5 s (432 k-points) on 4 vCPUs (AMD EPYC).", "r²SCAN single point with band energies, 2 runs (2 atoms, 5×5×5 k-mesh): 4 s (bands at 2 k-points) and 5 s (bands at 47 k-points) on 4 vCPUs (AMD EPYC).", "r²SCAN+SOC single point with band energies (2 atoms, 5×5×5 k-mesh, with a search for the band edges over many further k-points): 6 s on 4 vCPUs (AMD EPYC).", "Together these used 6.1 vCPU-minutes."]}}